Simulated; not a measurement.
{"formula": "PtAu3", "space_group": "C2/m", "property": "relaxed structure and formation energy", "method": {"name": "r²SCAN", "program": "dft", "known_error": "On alloys and other crystals with few anions or none in our tests, it missed measured formation enthalpies by 0.05 eV per atom and volumes by 1.5% on average. Its competing phases and elements may have used any of our builds. Put on one zero, their energies agreed within 0.13 meV per atom in nine of ten, but about one magnetic run in fifty ended in another state."}, "notes": ["A learned potential took the relaxation's first steps, and DFT finished it. No distortion of lower symmetry was looked for, except any that an order of spins or orbitals brings, so the crystal may be unstable against one.", "The values with spin–orbit coupling rest on a further run, with no atom moved. All the others leave it out.", "The hull is built from a list of measured and predicted phases of these elements, in the same method. Most of those were relaxed by a learned potential and then loosely by DFT, which in a few left the potential's cell as it was.", "In our tests the cohesive energies of 22 transition metals missed by 0.4 eV per atom on average, and a compound carries its elements' errors in proportion.", "The states at the Fermi level are averaged over about 0.1 eV.", "A label such as Au1 counts that element's sites, in the structure's order.", "The formation energy is relative to fcc Pt and fcc Au."], "values": {"formation_energy_eV_per_atom": 0.022, "energy_above_hull_meV_per_atom": 22, "cohesive_energy_eV_per_atom": 3.96, "band_gap_eV": 0.0, "states_at_fermi_level_per_eV_per_atom": 0.37, "unenhanced_sommerfeld_coefficient_mJ_per_K2_per_mol_of_atoms": 0.87, "density_g_per_cm3": 19.31, "volume_Å3_per_atom": 16.9, "magnetic_order": "none", "formation_energy_with_spin_orbit_eV_per_atom": 0.02, "band_gap_with_spin_orbit_eV": 0.0, "states_at_fermi_level_with_spin_orbit_per_eV_per_atom": 0.4, "dimensions_of_bonding": 3, "is_polar": false, "nearest_neighbours_Å": {"Pt–Au": 2.84, "Au–Au": 2.85}, "neighbours": {"Pt": "10 Au (4 at 2.84, 4 at 2.88 and 2 at 2.90 Å) and 2 Pt at 2.91 Å [cuboctahedron]", "Au1": "8 Au (2 at 2.86, 4 at 2.90 and 2 at 2.91 Å) and 4 Pt at 2.88 Å [cuboctahedron]", "Au2": "3 Pt (2 at 2.84 and 1 at 2.90 Å) and 9 Au at 2.85 to 2.91 Å [cuboctahedron]"}, "lowest_mixture_of_other_formulas": [{"formula": "Au", "share_of_atoms": 0.75}, {"formula": "Pt", "share_of_atoms": 0.25}], "energy_above_that_mixture_meV_per_atom": 22}, "structure": {"cell": {"a": 9.522, "b": 2.912, "c": 4.959, "beta": 100.56}, "sites": [["Pt", "2a", 0, 0, 0], ["Au", "2d", 0, 0.5, 0.5], ["Au", "4i", 0.2532, 0, 0.7536]], "relaxed_in": "r²SCAN", "before_relaxation": {"source": "a calculated one from the Alexandria database", "space_group": "C2/m", "cell": {"a": 9.735, "b": 2.92, "c": 4.976, "beta": 100.46}, "sites": [["Pt", "2a", 0, 0, 0], ["Au", "2d", 0, 0.5, 0.5], ["Au", "4i", 0.2537, 0, 0.7537]]}}, "notes_on_the_results": {"notes": ["Another structure of this formula, one built by analogy with a form of PdAu₃, in space group Pm-3m, lies 8 meV per atom above the crystal.", "No lower state came from starting with parallel spins."]}, "run_times": {"relaxation_and_ground_state": ["The learned potential PET-MAD, first guess at the structure, which DFT may not use (4 atoms): 9 s on 4 vCPUs (Intel Xeon).", "r²SCAN single point, 4 runs (4 atoms): from 8 s (432 k-points, light settings) to 14 s (432 k-points, spin-polarised, light settings) on 4 vCPUs (AMD EPYC), summing to 46 s.", "r²SCAN relaxation, 2 runs (4 atoms): 9 s (588 k-points, 6 steps) and 33 s (3,430 k-points, 9 steps) on 16 vCPUs (AMD EPYC).", "r²SCAN single point with band energies (4 atoms, 640 k-points, bands at 881 k-points): 8 s on 16 vCPUs (AMD EPYC).", "r²SCAN single point with density of states (4 atoms, 2,000 k-points): 11 s on 16 vCPUs (AMD EPYC).", "r²SCAN+SOC single point with density of states (4 atoms, 2,000 k-points): 33 s on 16 vCPUs (Intel Xeon).", "Together these used 29 vCPU-minutes."]}}